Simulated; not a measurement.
{"formula": "Ti3Ir4In", "space_group": "P4/mmm", "property": "Bader charges", "method": {"name": "r²SCAN, with Bader's analysis of the density", "program": "our DFT code", "known_error": "In our tests on over 100 crystals, our DFT code's and VASP's mean charges of an element differed by 0.01 e in the median, and by about 0.3 e at most, in perchlorates, where our DFT code's match a calculation with all the electrons."}, "notes": ["A Bader charge is not an oxidation state: in a salt it's usually smaller, and in an alloy it also counts how the atoms share the space.", "Our own script averages the atoms' charges, and gives any maximum of the density on a bond between two like atoms of a non-metal or metalloid to those atoms.", "Electrons between the atoms, as in an electride, count as an atom's unless the density has a maximum there.", "The values leave out spin–orbit coupling."], "values": {"mean_charges_e": {"Ti": 1.57, "Ir": -1.33, "In": 0.61}, "mean_basin_volumes_Å3": {"Ti": 8.9, "Ir": 20.4, "In": 14.1}}, "structure": {"cell": {"a": 4.147, "c": 7.123}, "sites": [["Ti", "1a", 0, 0, 0], ["Ti", "1b", 0, 0, 0.5], ["Ti", "1c", 0.5, 0.5, 0], ["Ir", "4i", 0, 0.5, 0.2402], ["In", "1d", 0.5, 0.5, 0.5]], "relaxed_in": "r²SCAN", "starting_structure": "a calculated one from the Alexandria database"}, "ground_state": {"method": "r²SCAN", "program": "our DFT code", "energy_above_hull_meV_per_atom": 38, "magnetic_order": "none"}, "run_times": {"this_property": ["Our DFT code, r²SCAN single point with Bader charges (8 atoms, 720 k-points): 27 s on 4 vCPUs (AMD EPYC)."]}}